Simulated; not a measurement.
{"material": "amorphous SiO₂/largely crystalline HfO₂ with an oxide layer of 50% Eu and 50% Rb", "family": "dipole layers between amorphous silica and largely crystalline hafnia", "design": {"dopant": "Eu", "codopant": "Rb", "share": 50}, "added_cations_1e14_per_cm2": {"Eu": 3.63, "Rb": 3.63}, "method": "Learned potentials made this structure. NEP89 quenched the two films, and PET-MAD relaxed them, and then, with every mass set to 25 u, melted the middle of the stack at 5000 K, held it at 3200 K for 4.5 ps, cooled it to 1400 K in 9 ps and then to 100 K, and relaxed it. r²SCAN in VASP at 420 eV (PAW, Γ point, dipole correction) then relaxed it for up to 12 steps, towards 0.12 eV/Å. Atoms tagged 0 stayed where the potentials put them, and those tagged 2 moved as one body. A threshold shift is the vacuum step of a blank, which is the same stack with a layer of HfO₂, less this stack's. The learned potential is poor for open 4f shells, so it melted Y in place of Eu, and only the DFT relaxation tells the two apart. There Eu is trivalent, with its 4f electrons held in the core, so their levels are left out of the gap. Our DFT code has no PAW file of Eu, Gd or Yb with 4f in the core, so VASP calculated these cells. The undoped ones are our DFT code's.", "check_against_measurements": "This method missed its check: for six elements, differences between mean shifts were 0.32 V off, where 0.25 was allowed and predicting no change gives 0.44. That supports a large change's direction, and not its size. The other quantities are unchecked. No measured shift was compared for Eu. No measured shift was compared for Rb.", "limits": "There is no silicon channel, gate metal or fixed charge, and the layer was put at the interface by hand. The potentials have no explicit long-range electrostatics. PET-MAD's energies favour large dipoles more than r²SCAN's do, so it probably exaggerates differences between layers. The slab's free faces can set its gap. The melt's height is fixed by an assumed volume for each oxide, which the added thickness mostly repeats.", "note": "This is one small glass. Its step scatters from glass to glass by 0.6 to 1.2 V, depending on the layer, so only the mean of many is a prediction. A state's shares are of its weight inside VASP's PAW spheres, and another division would give other shares.", "zero_of_the_shifts": "The blank only adds HfO₂ to HfO₂, which should shift nothing, yet its vacuum step lies 0.26 ± 0.05 V from that of the stack with no layer, for an unknown cause. So the zero of these shifts is unsure by about that much, and those from the blank were mostly more negative than the measured ones.", "threshold_shift_of_all_cells_V": {"mean": -1.35, "standard_error": 0.097, "cells": 124, "mean_from_the_stack_with_no_layer": -1.085}, "r2SCAN": {"vacuum_step_hafnia_less_silica_eV": -0.302, "slab_gap_eV": 4.237, "highest_filled_state_shares": {"O": 0.95, "Si": 0.0, "Hf": 0.05, "Rb": 0.0, "Eu": 0.0}, "lowest_empty_state_shares": {"O": 0.35, "Si": 0.09, "Hf": 0.12, "Rb": 0.08, "Eu": 0.36}, "threshold_shift_V": -1.603, "largest_force_left_eV_per_angstrom": 0.246, "dopants": {"Eu": {"effective_coordination_number": 5.04, "oxygen_bond_angstrom": 2.274, "share_of_its_oxygens_on_Si": 0.47, "share_of_its_oxygens_on_Hf": 0.68}, "Rb": {"effective_coordination_number": 5.74, "oxygen_bond_angstrom": 3.013, "share_of_its_oxygens_on_Si": 0.73, "share_of_its_oxygens_on_Hf": 0.27}}, "Si_O_Si_bridges": 43, "oxygens_on_one_Si": 10, "O_O_bonds": 0}, "structure_from_the_learned_potentials": {"cell_angstrom": [10.5, 10.5, 30.0], "elements": "O O O O O Si O Si O O O O Si O Si O Si O Si O O O O Si O Si Si Si O Si O O O Si O Si Si O Si Si O O Si O O Si O Si O O O O O O O Si Si O O O O Si O O O O O O Si O O Si O Hf O O O O Hf Hf O O Hf O O Hf O O Hf O Hf O O O O O Hf O Hf O O O O O O O Hf O O O Hf Hf Hf O O Hf O Hf Hf O O O Hf Hf Hf O O O O O O Hf Hf Hf O O Hf O O O O O O Hf O Rb O O Rb Eu O O O Rb Eu O O Eu Rb Eu", "tags": "0001011101010110011000000001011011100000001011011100110001011111101111011222212112112211212122221211222212212112211212122211112221121112111112121111111111111111", "positions_angstrom": [[1.98, 3.914, 8.203], [7.871, 2.614, 8.32], [5.545, 5.747, 6.824], [5.276, 8.12, 10.766], [4.013, 0.08, 6.244], [3.004, 0.704, 12.396], [3.52, 4.317, 10.861], [2.31, 3.428, 13.898], [9.98, 6.447, 5.443], [7.991, 7.937, 15.216], [4.756, 4.007, 8.592], [6.975, 0.628, 12.234], [0.583, 4.335, 8.932], [7.174, 9.743, 9.938], [3.745, 7.546, 10.494], [0.914, 9.46, 9.182], [7.845, 2.907, 6.705], [2.333, 2.057, 13.045], [2.241, 10.221, 9.712], [8.814, 4.104, 6.184], [8.344, 1.584, 5.87], [6.611, 7.559, 8.502], [1.002, 4.284, 5.789], [5.262, 9.753, 6.86], [1.362, 9.98, 6.668], [8.335, 0.04, 6.392], [10.143, 5.045, 6.283], [9.308, 7.503, 16.093], [5.351, 8.254, 6.237], [5.125, 2.866, 15.18], [3.036, 9.951, 13.334], [2.798, 0.661, 8.496], [7.481, 5.412, 12.815], [8.026, 10.481, 11.132], [4.468, 1.145, 11.774], [9.176, 7.733, 6.081], [5.084, 4.227, 7.023], [10.095, 8.07, 7.378], [2.203, 3.553, 6.614], [0.196, 9.522, 7.733], [6.27, 3.27, 6.455], [4.989, 9.603, 8.448], [5.78, 1.677, 12.544], [9.394, 0.018, 7.647], [8.743, 1.313, 10.485], [4.618, 4.96, 9.852], [2.123, 1.965, 6.31], [2.271, 5.186, 11.415], [9.007, 9.513, 11.846], [6.026, 5.227, 10.588], [6.756, 10.362, 6.732], [8.835, 9.25, 5.463], [1.873, 4.648, 12.871], [2.823, 6.746, 11.597], [10.26, 2.956, 9.105], [2.582, 0.539, 6.897], [6.294, 7.138, 6.954], [3.044, 8.884, 10.067], [7.734, 7.048, 6.273], [3.802, 3.695, 14.556], [8.301, 3.921, 10.66], [7.044, 4.456, 11.621], [6.37, 3.827, 15.304], [3.99, 6.4, 9.359], [2.033, 0.565, 11.05], [10.331, 5.324, 7.885], [6.221, 3.144, 12.088], [0.998, 5.092, 10.347], [8.748, 2.691, 9.671], [5.473, 1.641, 14.137], [3.7, 4.014, 6.206], [6.009, 8.776, 9.435], [8.602, 0.2, 17.286], [1.798, 7.31, 23.03], [5.296, 0.627, 24.557], [0.048, 0.941, 22.731], [5.295, 3.434, 24.495], [1.924, 4.659, 20.57], [8.799, 2.06, 23.025], [5.156, 1.028, 18.26], [10.427, 1.799, 19.08], [1.796, 0.628, 24.552], [3.688, 3.509, 20.462], [6.896, 2.299, 18.76], [5.3, 8.687, 24.503], [5.299, 7.311, 23.034], [0.67, 9.63, 18.669], [8.928, 9.921, 20.348], [3.549, 9.976, 24.129], [1.876, 7.39, 20.875], [0.05, 9.978, 24.127], [9.237, 5.838, 16.19], [3.548, 0.942, 22.737], [8.798, 5.875, 24.555], [5.293, 5.874, 24.557], [7.052, 8.719, 22.552], [1.872, 0.779, 19.32], [0.048, 6.194, 22.735], [8.463, 0.968, 19.166], [5.288, 7.965, 21.022], [1.796, 5.874, 24.55], [3.548, 6.194, 22.735], [1.794, 3.434, 24.49], [7.047, 6.195, 22.742], [5.347, 10.288, 16.802], [3.541, 3.464, 22.54], [0.045, 4.723, 24.119], [3.788, 10.306, 19.244], [0.048, 8.714, 22.549], [8.925, 4.687, 20.168], [0.058, 3.424, 20.314], [3.544, 4.724, 24.121], [5.297, 2.06, 23.028], [8.66, 2.304, 20.847], [5.686, 6.718, 16.395], [7.049, 9.977, 24.133], [5.332, 2.374, 20.92], [1.797, 2.059, 23.021], [7.154, 8.649, 20.443], [1.801, 8.685, 24.498], [8.796, 3.436, 24.494], [0.043, 3.465, 22.536], [1.95, 6.028, 19.18], [5.288, 6.089, 18.267], [0.079, 8.64, 20.367], [6.652, 10.27, 19.229], [7.046, 3.468, 22.542], [7.048, 0.945, 22.743], [8.8, 8.686, 24.507], [0.408, 4.53, 18.445], [1.768, 1.088, 17.215], [7.046, 4.725, 24.126], [7.004, 3.717, 20.203], [3.478, 8.7, 20.434], [8.765, 7.48, 20.879], [8.803, 0.628, 24.554], [9.169, 5.769, 18.417], [1.798, 2.189, 20.887], [5.195, 4.825, 20.058], [6.453, 7.638, 18.841], [3.422, 2.289, 18.893], [3.556, 8.718, 22.547], [7.17, 5.088, 18.412], [8.799, 7.314, 23.035], [3.322, 4.998, 17.985], [9.286, 7.182, 10.56], [1.761, 9.898, 20.822], [4.584, 2.365, 16.617], [2.936, 8.054, 15.39], [2.464, 3.167, 16.965], [0.146, 8.308, 15.727], [0.197, 6.997, 19.066], [3.587, 7.331, 18.906], [10.248, 1.015, 13.205], [6.912, 8.905, 17.112], [1.294, 3.332, 15.111], [8.832, 7.777, 17.652], [7.228, 5.697, 15.053], [5.832, 8.99, 13.543], [0.128, 10.258, 16.789]]}, "structure_after_r2SCAN": {"cell_angstrom": [10.5, 10.5, 30.0], "elements": "O O O O O Si O Si O O O O Si O Si O Si O Si O O O O Si O Si Si Si O Si O O O Si O Si Si O Si Si O O Si O O Si O Si O O O O O O O Si Si O O O O Si O O O O O O Si O O Si O Hf O O O O Hf Hf O O Hf O O Hf O O Hf O Hf O O O O O Hf O Hf O O O O O O O Hf O O O Hf Hf Hf O O Hf O Hf Hf O O O Hf Hf Hf O O O O O O Hf Hf Hf O O Hf O O O O O O Hf O Rb O O Rb Eu O O O Rb Eu O O Eu Rb Eu", "tags": "0001011101010110011000000001011011100000001011011100110001011111101111011222212112112211212122221211222212212112211212122211112221121112111112121111111111111111", "positions_angstrom": [[1.98, 3.914, 8.203], [7.871, 2.614, 8.32], [5.545, 5.747, 6.824], [5.263, 8.111, 10.758], [4.013, 0.08, 6.244], [2.986, 0.71, 12.346], [3.539, 4.308, 10.884], [2.278, 3.422, 13.846], [9.98, 6.447, 5.443], [8.119, 7.823, 15.034], [4.756, 4.007, 8.592], [6.938, 0.534, 12.231], [0.583, 4.335, 8.932], [7.217, 9.683, 9.979], [3.742, 7.541, 10.471], [0.914, 9.46, 9.182], [7.845, 2.907, 6.705], [2.393, 2.139, 12.896], [2.232, 10.213, 9.7], [8.814, 4.104, 6.184], [8.344, 1.584, 5.87], [6.611, 7.559, 8.502], [1.002, 4.284, 5.789], [5.262, 9.753, 6.86], [1.362, 9.98, 6.668], [8.335, 0.04, 6.392], [10.143, 5.045, 6.283], [9.417, 7.419, 15.963], [5.351, 8.254, 6.237], [5.094, 2.757, 15.109], [2.991, 10.018, 13.363], [2.798, 0.661, 8.496], [7.537, 5.31, 12.845], [8.061, 10.433, 11.162], [4.45, 1.065, 11.651], [9.176, 7.733, 6.081], [5.084, 4.227, 7.023], [10.095, 8.07, 7.378], [2.203, 3.553, 6.614], [0.196, 9.522, 7.733], [6.27, 3.27, 6.455], [4.989, 9.603, 8.448], [5.747, 1.602, 12.454], [9.394, 0.018, 7.647], [8.707, 1.291, 10.473], [4.638, 4.942, 9.865], [2.123, 1.965, 6.31], [2.28, 5.18, 11.394], [9.108, 9.614, 11.975], [6.039, 5.191, 10.614], [6.756, 10.362, 6.732], [8.835, 9.25, 5.463], [1.858, 4.697, 12.876], [2.811, 6.747, 11.576], [10.26, 2.956, 9.105], [2.582, 0.539, 6.897], [6.294, 7.138, 6.954], [3.048, 8.881, 10.048], [7.734, 7.048, 6.273], [3.719, 3.635, 14.634], [8.332, 3.882, 10.669], [7.079, 4.409, 11.612], [6.392, 3.638, 15.142], [3.999, 6.374, 9.364], [1.974, 0.538, 11.043], [10.331, 5.324, 7.885], [6.258, 3.061, 12.033], [1.002, 5.067, 10.358], [8.75, 2.668, 9.662], [5.325, 1.555, 14.025], [3.7, 4.014, 6.206], [6.029, 8.767, 9.439], [8.608, 0.172, 17.059], [1.843, 7.212, 22.781], [5.34, 0.529, 24.308], [0.092, 0.842, 22.482], [5.339, 3.336, 24.246], [1.934, 4.562, 20.462], [8.844, 1.962, 22.776], [5.206, 1.01, 18.198], [10.484, 1.744, 18.795], [1.84, 0.529, 24.304], [3.762, 3.525, 20.191], [6.988, 2.255, 18.569], [5.344, 8.589, 24.254], [5.344, 7.213, 22.785], [0.663, 9.59, 18.419], [8.992, 9.838, 20.114], [3.594, 9.878, 23.88], [1.932, 7.298, 20.66], [0.094, 9.88, 23.878], [9.415, 5.756, 16.077], [3.592, 0.844, 22.488], [8.843, 5.777, 24.306], [5.338, 5.776, 24.308], [7.097, 8.621, 22.303], [1.917, 0.669, 19.133], [0.092, 6.096, 22.486], [8.528, 0.905, 18.96], [5.336, 7.844, 20.775], [1.841, 5.776, 24.302], [3.592, 6.096, 22.486], [1.839, 3.336, 24.241], [7.092, 6.097, 22.493], [5.346, 10.284, 16.712], [3.586, 3.366, 22.291], [0.09, 4.625, 23.87], [3.835, 10.193, 19.06], [0.092, 8.616, 22.3], [8.98, 4.581, 19.952], [0.13, 3.317, 20.112], [3.588, 4.626, 23.872], [5.341, 1.962, 22.779], [8.74, 2.197, 20.626], [5.628, 6.641, 16.272], [7.094, 9.879, 23.884], [5.366, 2.295, 20.642], [1.841, 1.961, 22.772], [7.21, 8.595, 20.239], [1.846, 8.587, 24.25], [8.841, 3.338, 24.245], [0.087, 3.367, 22.288], [1.989, 5.93, 19.076], [5.389, 6.045, 18.18], [0.114, 8.572, 20.12], [6.716, 10.246, 19.083], [7.09, 3.37, 22.293], [7.093, 0.847, 22.494], [8.844, 8.588, 24.258], [0.524, 4.469, 18.281], [1.923, 0.962, 17.019], [7.091, 4.627, 23.877], [7.087, 3.62, 20.05], [3.535, 8.592, 20.217], [8.8, 7.387, 20.605], [8.847, 0.53, 24.305], [9.25, 5.717, 18.272], [1.787, 2.077, 20.654], [5.392, 4.794, 19.967], [6.506, 7.616, 18.63], [3.446, 2.152, 18.775], [3.601, 8.62, 22.298], [7.256, 5.078, 18.11], [8.844, 7.215, 22.786], [3.486, 4.743, 18.213], [10.129, 7.266, 12.679], [1.793, 9.774, 20.575], [4.636, 2.312, 16.583], [3.167, 8.698, 15.973], [2.453, 3.105, 16.868], [0.245, 8.213, 15.551], [0.278, 6.935, 18.863], [3.594, 7.247, 18.666], [10.065, 1.66, 12.94], [6.991, 8.916, 16.887], [1.178, 3.219, 14.973], [8.895, 7.703, 17.498], [7.261, 5.547, 15.134], [5.617, 8.868, 13.472], [0.158, 10.284, 16.476]]}, "run_times": ["melt and quench of 2 cells with the learned potential PET-MAD, 64 runs (160 atoms): 1,997 to 6,272 s each on 4 vCPUs (AMD EPYC, Intel Xeon).", "r²SCAN relaxation in VASP, 124 runs (160 atoms): 859 to 5,820 s each on 16 vCPUs (AMD EPYC, Intel Xeon).", "HSE06 single point in VASP, 4 runs (160 atoms): 1,174 to 1,704 s each on 16 vCPUs (AMD EPYC).", "r²SCAN relaxation in VASP, with no result as it passed its time limit: 24,004 s on 16 vCPUs (AMD EPYC)."]}